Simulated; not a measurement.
{"formula": "Au3Zn", "space_group": "Cmce", "property": "vacancy", "of": {"defect": "Zn vacancy", "charge": 0}, "method": {"name": "r²SCAN supercell, relaxed in a fixed cell", "program": "dft", "known_error": "In 25 pure metals the vacancy's energy was 0.3 eV from the measured one on average and up to 1.1 eV off; no alloy or metallic compound was checked, and of magnetic compounds only two oxides, whose O vacancies were 0.3 and 0.9 eV too high."}, "notes": ["It is in a supercell of 64 atoms that repeats every 10.4 Å.", "Its cell was run without spin, so no moment was looked for.", "In the compound the chemical potential of Zn is at most its element's, and wherever it is lower, the vacancy costs less by as much.", "The values leave out spin–orbit coupling."], "caution": "Some of these results are doubtful; see the notes after them.", "values": {"formation_energy_with_its_atom_put_in_its_element_eV": 0.8, "the_same_with_no_atom_moved_eV": 0.89, "element_as": "hcp Zn (space group P6_3/mmc)", "change_of_net_moment_muB": null}, "structure": {"cell": {"a": 16.634, "b": 5.657, "c": 5.652}, "sites": [["Au", "8d", 0.1189, 0, 0], ["Au", "8e", 0.25, 0.2514, 0.25], ["Au", "8f", 0, 0.1794, 0.3204], ["Zn", "8d", 0.3632, 0, 0]], "relaxed_in": "r²SCAN", "starting_structure": "a measured one from the Crystallography Open Database"}, "ground_state": {"method": "r²SCAN", "program": "dft", "energy_above_hull_meV_per_atom": 0, "magnetic_order": "none"}, "notes_on_the_results": {"notes": ["The energy with no atom moved is rough, since it adds the gain by relaxing as found on the relaxation's coarser k-points.", "Relaxing moves the nearest atoms: 10 Au by 0.03 Å inwards on average.", "The final run's finer k-points lowered the vacancy's energy by 0.09 eV, which is included. A learned potential (PET-OMat) gave DFT its first guess, and found no other low minimum by pushing the atoms around this vacancy."]}, "run_times": {"this_property": ["The learned potential PET-OMat, relaxations of a supercell with a vacancy (63 atoms, 1 defect position): 42 s on 16 vCPUs (AMD EPYC).", "r²SCAN relaxation in a fixed cell, 2 runs (18 k-points, 4 steps): 88 s (64 atoms) and 97 s (63 atoms) on 16 vCPUs (AMD EPYC).", "r²SCAN single point, 3 runs: from 30 s (16 atoms, 576 k-points) to 5.4 min (63 atoms, 144 k-points) on 16 vCPUs (AMD EPYC), summing to 6.9 min.", "r²SCAN single point (16 atoms, 72 k-points): 20 s on 4 vCPUs (AMD EPYC).", "Together these used 2.9 vCPU-hours.", "Its runs, timed or not, include those on the perfect crystal, but not any shared ones behind its element's energy."]}}